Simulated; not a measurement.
{"material": "amorphous SiO₂/largely crystalline HfO₂ with an oxide layer of 75% Yb and 25% In", "family": "dipole layers between amorphous silica and largely crystalline hafnia", "design": {"dopant": "Yb", "codopant": "In", "share": 25}, "added_cations_1e14_per_cm2": {"In": 1.81, "Yb": 5.44}, "method": "Learned potentials made this structure. NEP89 quenched the two films, and PET-MAD relaxed them, and then, with every mass set to 25 u, melted the middle of the stack at 5000 K, held it at 3200 K for 4.5 ps, cooled it to 1400 K in 9 ps and then to 100 K, and relaxed it. r²SCAN in VASP at 420 eV (PAW, Γ point, dipole correction) then relaxed it for up to 12 steps, towards 0.12 eV/Å. Atoms tagged 0 stayed where the potentials put them, and those tagged 2 moved as one body. A threshold shift is the vacuum step of a blank, which is the same stack with a layer of HfO₂, less this stack's. The learned potential is poor for open 4f shells, so it melted Lu in place of Yb, and only the DFT relaxation tells the two apart. There Yb is trivalent, with its 4f electrons held in the core, so their levels are left out of the gap. Our DFT code has no PAW file of Eu, Gd or Yb with 4f in the core, so VASP calculated these cells. The undoped ones are our DFT code's.", "check_against_measurements": "This method missed its check: for six elements, differences between mean shifts were 0.32 V off, where 0.25 was allowed and predicting no change gives 0.44. That supports a large change's direction, and not its size. The other quantities are unchecked. No measured shift was compared for In. No measured shift was compared for Yb.", "limits": "There is no silicon channel, gate metal or fixed charge, and the layer was put at the interface by hand. The potentials have no explicit long-range electrostatics. PET-MAD's energies favour large dipoles more than r²SCAN's do, so it probably exaggerates differences between layers. The slab's free faces can set its gap. The melt's height is fixed by an assumed volume for each oxide, which the added thickness mostly repeats.", "note": "This is one small glass. Its step scatters from glass to glass by 0.6 to 1.2 V, depending on the layer, so only the mean of many is a prediction. A state's shares are of its weight inside VASP's PAW spheres, and another division would give other shares.", "zero_of_the_shifts": "The blank only adds HfO₂ to HfO₂, which should shift nothing, yet its vacuum step lies 0.26 ± 0.05 V from that of the stack with no layer, for an unknown cause. So the zero of these shifts is unsure by about that much, and those from the blank were mostly more negative than the measured ones. This layer's mean shift is negative from the blank and positive from the stack with no layer, so the calculation doesn't show which way it moves a threshold.", "threshold_shift_of_all_cells_V": {"mean": -0.165, "standard_error": 0.072, "cells": 125, "mean_from_the_stack_with_no_layer": 0.103}, "r2SCAN": {"vacuum_step_hafnia_less_silica_eV": -0.124, "slab_gap_eV": 3.302, "highest_filled_state_shares": {"O": 0.88, "Si": 0.01, "Hf": 0.04, "Yb": 0.07, "In": 0.01}, "lowest_empty_state_shares": {"O": 0.4, "Si": 0.04, "Hf": 0.08, "Yb": 0.08, "In": 0.41}, "threshold_shift_V": -0.892, "largest_force_left_eV_per_angstrom": 0.604, "dopants": {"In": {"effective_coordination_number": 3.84, "oxygen_bond_angstrom": 2.077, "share_of_its_oxygens_on_Si": 0.38, "share_of_its_oxygens_on_Hf": 0.62}, "Yb": {"effective_coordination_number": 5.95, "oxygen_bond_angstrom": 2.244, "share_of_its_oxygens_on_Si": 0.37, "share_of_its_oxygens_on_Hf": 0.7}}, "Si_O_Si_bridges": 42, "oxygens_on_one_Si": 12, "O_O_bonds": 0}, "structure_from_the_learned_potentials": {"cell_angstrom": [10.5, 10.5, 29.0], "elements": "O Si O O O Si Si Si Si O O Si O O O O Si O O O O O O Si O Si O O O O O Si O O O O Si O O Si O O Si O Si Si O O O Si Si Si Si O Si Si O Si O O O Si Si O O O O O O O O O O Hf O O O Hf Hf Hf O O O Hf O O O O Hf Hf Hf Hf O Hf Hf O O O O O Hf Hf O O O Hf Hf Hf O O O O O O O Hf O O O O O O O Hf O O Hf Hf Hf O O Hf O O O O Hf O O O O O O Hf O O Yb In O O Yb O Yb Yb Yb O O Yb O O O O O In", "tags": "10011101111111000001100011010111011110101011100001010001110100000111000122221112212121111111212211222121222122221112111221121212211122112211221211111111111111111111", "positions_angstrom": [[1.234, 6.684, 12.495], [4.524, 10.298, 5.773], [1.972, 4.996, 6.319], [3.165, 10.383, 9.781], [10.191, 4.703, 11.641], [3.249, 2.907, 12.105], [3.104, 3.962, 6.889], [3.043, 2.891, 17.545], [5.742, 9.336, 11.116], [0.771, 8.271, 10.357], [8.386, 2.986, 14.314], [0.953, 8.28, 11.953], [2.615, 1.424, 11.88], [7.353, 2.332, 9.965], [4.598, 0.019, 7.411], [3.506, 0.895, 5.11], [0.924, 6.164, 6.784], [7.426, 4.479, 6.166], [9.435, 8.549, 8.483], [1.317, 5.156, 15.11], [4.572, 10.092, 11.922], [1.912, 10.171, 6.714], [0.801, 6.593, 8.353], [9.848, 1.529, 6.117], [7.075, 10.253, 11.347], [8.775, 1.495, 13.808], [3.828, 8.836, 5.549], [8.587, 6.371, 12.81], [4.62, 3.964, 6.222], [1.957, 5.324, 10.373], [4.447, 5.976, 10.66], [10.33, 7.49, 9.3], [3.237, 8.404, 8.067], [4.256, 3.051, 13.295], [6.113, 5.312, 12.664], [6.645, 1.286, 19.24], [3.068, 10.456, 11.409], [7.57, 10.186, 7.366], [7.75, 0.203, 14.124], [2.565, 8.672, 6.593], [9.262, 6.708, 10.226], [9.697, 3.078, 6.524], [8.011, 1.062, 10.797], [4.037, 6.716, 13.312], [5.149, 6.415, 12.113], [2.15, 1.126, 5.993], [9.974, 0.565, 7.43], [9.91, 5.659, 6.4], [6.497, 2.114, 6.753], [3.46, 4.852, 9.942], [7.138, 0.727, 6.183], [8.866, 5.639, 11.371], [8.919, 4.444, 6.872], [8.658, 4.427, 8.49], [4.135, 9.626, 8.696], [7.393, 3.904, 9.402], [5.43, 9.146, 9.545], [1.228, 5.166, 11.785], [6.092, 4.233, 8.368], [2.155, 9.336, 12.151], [2.488, 2.455, 6.888], [8.942, 10.105, 8.248], [6.124, 3.7, 6.825], [1.508, 7.546, 6.11], [8.492, 1.073, 5.338], [7.649, 4.765, 10.748], [8.904, 0.267, 9.722], [8.798, 1.509, 12.125], [3.309, 4.565, 8.354], [6.03, 0.002, 5.237], [0.724, 1.404, 5.26], [3.763, 3.42, 10.647], [3.596, 2.731, 22.072], [5.346, 3.848, 22.354], [0.099, 5.258, 21.872], [5.339, 5.219, 23.823], [1.714, 4.102, 20.21], [8.011, 1.913, 17.935], [3.294, 0.14, 19.699], [7.098, 1.265, 23.463], [7.096, 0.008, 21.881], [7.156, 3.781, 18.152], [1.845, 10.468, 23.835], [0.295, 2.752, 19.318], [7.093, 7.982, 22.064], [5.224, 9.415, 20.152], [1.849, 9.238, 20.292], [3.574, 7.089, 16.704], [10.449, 4.32, 16.34], [7.075, 10.047, 19.805], [0.001, 5.972, 19.799], [10.345, 10.023, 15.904], [3.584, 5.259, 21.872], [6.949, 10.018, 15.99], [8.849, 3.846, 22.356], [8.842, 5.221, 23.824], [0.867, 10.099, 17.627], [5.313, 4.094, 20.311], [8.851, 10.469, 23.833], [5.346, 10.469, 23.836], [5.343, 9.099, 22.364], [3.567, 5.224, 19.789], [3.593, 0.007, 21.88], [5.075, 9.448, 16.237], [0.098, 2.732, 22.074], [3.589, 6.51, 23.457], [1.846, 3.849, 22.36], [0.102, 10.024, 19.597], [0.098, 0.009, 21.876], [0.092, 7.983, 22.067], [5.35, 2.412, 23.883], [1.838, 7.662, 23.887], [9.413, 4.049, 20.088], [5.076, 6.54, 19.679], [10.181, 0.985, 14.487], [3.597, 1.262, 23.463], [10.353, 5.58, 17.793], [9.392, 1.212, 19.4], [3.909, 4.203, 18.067], [1.849, 2.411, 23.89], [5.344, 7.659, 23.885], [3.536, 2.924, 15.996], [3.356, 9.235, 18.295], [7.091, 6.512, 23.452], [7.126, 9.035, 17.952], [7.089, 5.258, 21.868], [1.887, 8.047, 17.709], [8.844, 9.1, 22.36], [0.098, 1.26, 23.464], [1.499, 1.193, 19.83], [10.484, 7.98, 18.69], [6.809, 5.32, 19.505], [7.1, 2.732, 22.07], [8.839, 7.661, 23.884], [6.691, 6.376, 17.728], [5.598, 4.816, 15.307], [1.842, 9.1, 22.36], [3.591, 7.982, 22.073], [8.548, 6.467, 19.631], [8.769, 0.209, 16.896], [1.843, 5.22, 23.834], [8.847, 2.412, 23.89], [8.854, 9.241, 20.302], [0.092, 6.513, 23.457], [9.686, 2.857, 17.437], [3.648, 1.631, 18.352], [3.526, 4.559, 14.577], [7.393, 4.882, 14.228], [9.028, 5.575, 15.504], [1.115, 8.262, 15.774], [0.041, 6.91, 14.525], [2.07, 6.537, 19.183], [8.59, 7.213, 17.531], [5.149, 7.993, 18.1], [5.587, 3.393, 16.791], [6.61, 8.205, 14.639], [6.61, 1.52, 16.448], [8.016, 8.638, 13.239], [9.036, 8.486, 15.447], [2.069, 4.035, 12.607], [10.226, 8.622, 12.932], [1.478, 3.219, 17.608], [6.034, 7.873, 11.799], [4.618, 7.789, 15.049]]}, "structure_after_r2SCAN": {"cell_angstrom": [10.5, 10.5, 29.0], "elements": "O Si O O O Si Si Si Si O O Si O O O O Si O O O O O O Si O Si O O O O O Si O O O O Si O O Si O O Si O Si Si O O O Si Si Si Si O Si Si O Si O O O Si Si O O O O O O O O O O Hf O O O Hf Hf Hf O O O Hf O O O O Hf Hf Hf Hf O Hf Hf O O O O O Hf Hf O O O Hf Hf Hf O O O O O O O Hf O O O O O O O Hf O O Hf Hf Hf O O Hf O O O O Hf O O O O O O Hf O O Yb In O O Yb O Yb Yb Yb O O Yb O O O O O In", "tags": "10011101111111000001100011010111011110101011100001010001110100000111000122221112212121111111212211222121222122221112111221121212211122112211221211111111111111111111", "positions_angstrom": [[1.123, 6.656, 12.509], [4.524, 10.298, 5.773], [1.972, 4.996, 6.319], [3.19, 10.371, 9.82], [10.207, 4.682, 11.504], [3.247, 2.923, 12.144], [3.104, 3.962, 6.889], [2.306, 2.478, 17.009], [5.765, 9.235, 11.04], [0.667, 8.23, 10.422], [8.364, 2.835, 14.41], [0.878, 8.273, 12.022], [2.771, 1.35, 12.052], [7.314, 2.295, 9.884], [4.598, 0.019, 7.411], [3.506, 0.895, 5.11], [0.924, 6.164, 6.784], [7.426, 4.479, 6.166], [9.435, 8.549, 8.483], [0.818, 4.868, 14.897], [4.584, 9.88, 11.922], [1.912, 10.171, 6.714], [0.801, 6.593, 8.353], [9.848, 1.529, 6.117], [7.045, 10.222, 11.254], [8.734, 1.375, 13.734], [3.828, 8.836, 5.549], [8.682, 6.468, 12.577], [4.62, 3.964, 6.222], [2.056, 5.402, 10.417], [4.644, 5.75, 10.578], [10.304, 7.468, 9.29], [3.237, 8.404, 8.067], [4.313, 3.353, 13.222], [6.213, 5.436, 12.848], [5.962, 0.89, 18.562], [3.101, 10.393, 11.465], [7.57, 10.186, 7.366], [7.804, 0.026, 13.95], [2.565, 8.672, 6.593], [9.184, 6.598, 10.024], [9.697, 3.078, 6.524], [7.965, 1.048, 10.754], [3.907, 6.719, 12.945], [5.203, 6.321, 12.035], [2.15, 1.126, 5.993], [9.974, 0.565, 7.43], [9.91, 5.659, 6.4], [6.497, 2.114, 6.753], [3.49, 4.784, 9.945], [7.138, 0.727, 6.183], [8.866, 5.596, 11.249], [8.919, 4.444, 6.872], [8.658, 4.427, 8.49], [4.135, 9.626, 8.696], [7.379, 3.88, 9.386], [5.442, 9.12, 9.469], [1.236, 5.155, 11.762], [6.092, 4.233, 8.368], [2.148, 9.274, 12.176], [2.488, 2.455, 6.888], [8.942, 10.105, 8.248], [6.124, 3.7, 6.825], [1.508, 7.546, 6.11], [8.492, 1.073, 5.338], [7.601, 4.707, 10.751], [8.919, 0.278, 9.712], [8.703, 1.574, 12.078], [3.309, 4.565, 8.354], [6.03, 0.002, 5.237], [0.724, 1.404, 5.26], [3.624, 3.3, 10.589], [3.047, 2.371, 21.542], [4.797, 3.487, 21.824], [-0.45, 4.897, 21.342], [4.791, 4.858, 23.292], [1.136, 3.776, 19.704], [7.583, 1.565, 17.538], [2.743, -0.22, 19.209], [6.55, 0.904, 22.933], [6.548, -0.352, 21.351], [6.571, 3.356, 17.805], [1.296, 10.108, 23.305], [-0.292, 2.435, 18.981], [6.545, 7.621, 21.534], [4.723, 9.026, 19.66], [1.32, 8.89, 19.757], [3.233, 6.736, 16.065], [9.871, 3.901, 15.882], [6.522, 9.725, 19.301], [-0.5, 5.663, 19.329], [9.999, 9.729, 15.515], [3.036, 4.898, 21.342], [6.628, 9.714, 15.64], [8.301, 3.486, 21.826], [8.294, 4.861, 23.293], [0.465, 9.775, 17.252], [4.72, 3.691, 19.747], [8.303, 10.108, 23.303], [4.798, 10.109, 23.306], [4.795, 8.739, 21.833], [3.041, 4.862, 19.261], [3.044, -0.353, 21.349], [4.656, 9.355, 15.913], [-0.45, 2.371, 21.544], [3.041, 6.149, 22.927], [1.298, 3.488, 21.83], [-0.457, 9.701, 19.139], [-0.451, -0.351, 21.345], [-0.456, 7.623, 21.537], [4.801, 2.051, 23.353], [1.29, 7.302, 23.357], [8.752, 3.667, 19.702], [4.559, 6.129, 19.112], [10.147, 0.928, 14.41], [3.049, 0.902, 22.933], [9.937, 5.212, 17.384], [8.811, 0.879, 19.052], [3.032, 3.898, 17.48], [1.3, 2.051, 23.36], [4.795, 7.299, 23.355], [2.897, 2.435, 15.509], [2.93, 8.867, 17.83], [6.542, 6.152, 22.922], [6.678, 8.678, 17.489], [6.54, 4.897, 21.338], [1.4, 7.744, 17.374], [8.296, 8.739, 21.829], [-0.45, 0.9, 22.933], [0.971, 0.857, 19.374], [9.988, 7.669, 18.26], [6.338, 4.933, 19.012], [6.552, 2.372, 21.539], [8.291, 7.301, 23.354], [6.293, 6.03, 17.275], [5.101, 4.134, 15.563], [1.293, 8.739, 21.83], [3.043, 7.622, 21.543], [8.066, 6.102, 19.183], [8.444, -0.111, 16.602], [1.294, 4.859, 23.304], [8.299, 2.052, 23.36], [8.29, 8.905, 19.791], [-0.456, 6.153, 22.927], [9.037, 2.761, 17.251], [3.116, 1.342, 17.871], [3.145, 4.47, 14.83], [6.778, 4.386, 14.488], [8.527, 5.365, 15.267], [0.755, 8.0, 15.457], [-0.337, 6.604, 14.32], [1.593, 6.236, 18.766], [8.16, 6.881, 17.118], [4.721, 7.583, 17.581], [4.89, 2.476, 16.86], [6.211, 8.333, 14.2], [6.314, 1.203, 15.939], [7.895, 8.472, 13.038], [8.641, 8.176, 15.169], [1.975, 3.962, 12.578], [10.165, 8.71, 12.976], [0.749, 2.629, 17.117], [6.117, 7.737, 11.574], [4.126, 7.934, 14.562]]}, "run_times": ["melt and quench of 2 cells with the learned potential PET-MAD, 64 runs (164 atoms): 4,088 to 6,541 s each on 4 vCPUs (AMD EPYC).", "r²SCAN relaxation in VASP, 127 runs (164 atoms): 902 to 9,894 s each on 16 vCPUs (AMD EPYC, Intel Xeon).", "HSE06 single point in VASP, 4 runs (164 atoms): 1,234 to 2,274 s each on 16 vCPUs (AMD EPYC).", "r²SCAN relaxation in VASP, with no result as it passed its time limit: 24,004 s on 16 vCPUs (AMD EPYC)."]}